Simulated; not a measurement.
{"formula": "C9H8AgN5O3S2", "space_group": "P2_1", "property": "Bader charges", "method": {"name": "r²SCAN+rVV10, with Bader's analysis of the density", "program": "our DFT code", "known_error": "In our tests on over 100 crystals, our DFT code's and VASP's mean charges of an element differed by 0.01 e in the median, and by about 0.3 e at most, in perchlorates, where our DFT code's match a calculation with all the electrons."}, "notes": ["Sites are numbered by element in the order of the structure's list, and are given only where an element's atoms differ by 0.05 e or more.", "A Bader charge is not an oxidation state: in a salt it's usually smaller, and in an alloy it also counts how the atoms share the space.", "Our own script averages the atoms' charges, and gives any maximum of the density on a bond between two like atoms of a non-metal or metalloid to those atoms.", "The remaining notes are on the crystal's structure and ground state.", "r²SCAN+rVV10 puts Cu's and Ag's filled d levels too high, so such a compound's gap is typically 0.6 to 1.1 eV too narrow, and can close."], "structure": {"cell": {"a": 7.182, "b": 8.708, "c": 9.999, "beta": 106.31}, "sites": [["Ag", "2a", 0.1482, 0.0006, 0.0346], ["C", "2a", 0.0482, 0.2157, 0.7665], ["C", "2a", 0.0936, 0.4814, 0.2893], ["C", "2a", 0.1073, 0.6704, 0.4605], ["C", "2a", 0.1572, 0.524, 0.428], ["C", "2a", 0.2149, 0.5013, 0.8098], ["C", "2a", 0.3276, 0.6655, 0.0503], ["C", "2a", 0.4345, 0.772, 0.2657], ["C", "2a", 0.4544, 0.0295, 0.7851], ["C", "2a", 0.4527, 0.1431, 0.6875], ["O", "2a", 0.2268, 0.1047, 0.3449], ["O", "2a", 0.3918, 0.1523, 0.1968], ["O", "2a", 0.4709, 0.2634, 0.3992], ["N", "2a", -0.0062, 0.2668, 0.6365], ["N", "2a", 0.0118, 0.075, 0.8091], ["N", "2a", 0.3248, 0.7855, 0.1336], ["N", "2a", 0.3636, 0.1735, 0.3151], ["N", "2a", 0.4356, 0.5402, 0.0832], ["H", "2a", 0.1247, 0.3693, 0.2544], ["H", "2a", 0.1507, 0.7138, 0.5665], ["H", "2a", 0.1113, 0.4929, 0.7067], ["H", "2a", 0.2412, 0.4453, 0.5052], ["H", "2a", 0.3638, 0.5117, 0.8048], ["H", "2a", 0.3696, 0.9251, 0.7583], ["H", "2a", 0.3684, 0.1322, 0.5797], ["H", "2a", 0.4267, 0.8664, 0.3349], ["S", "2a", 0.1545, 0.6738, 0.8869], ["S", "2a", 0.1882, 0.3287, 0.9037]], "relaxed_in": "r²SCAN+rVV10", "starting_structure": "a measured one from the Crystallography Open Database"}, "values": {"mean_charges_e": {"Ag": 0.63, "C": 0.45, "O": -0.57, "N": -0.86, "H": 0.12, "S": 0.17}, "charges_of_unlike_sites_e": {"C1": 1.03, "C2": 0.54, "C3": 0.59, "C4": 0.01, "C5": -0.24, "C6": 1.05, "C7": 0.52, "C8": 0.56, "C9": -0.01, "N1": -1.29, "N2": -1.29, "N3": -1.29, "N4": 0.86, "N5": -1.28, "H1": 0.1, "H2": 0.09, "H3": 0.16, "H4": 0.1, "H5": 0.14, "H6": 0.11, "H7": 0.15, "H8": 0.11}, "mean_basin_volumes_Å3": {"Ag": 19.9, "C": 9.1, "O": 15.7, "N": 12.2, "H": 5.6, "S": 21.2}}, "ground_state": {"method": "r²SCAN+rVV10", "program": "our DFT code", "energy_above_hull_meV_per_atom": 398, "magnetic_order": "none"}, "notes_on_the_results": {"notes": ["The remaining notes are on the crystal's structure and ground state.", "Its volume ends 6% smaller than in the measured structure from which it began. The calculation leaves out thermal and zero-point expansion."]}, "run_times": {"this_property": ["Our DFT code, r²SCAN+rVV10 single point with Bader charges (56 atoms, 72 k-points): 49 s on 16 vCPUs (AMD EPYC)."]}}